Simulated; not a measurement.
{"molecule": "PtBr3", "what": "How platinum tribromide ionises, takes up an electron and breaks into ions, in the gas", "formula": "Br3Pt", "about": "Each species is calculated as one molecule in vacuum, in its lowest form found. Molecules are chosen to fill series, and some have never been made.", "series": ["The ions of MBr3, in the gas", "The ions of PtX3, in the gas", "The ions of PtBrₙ, in the gas", "Ions by the loss of Br from MBr3, in the gas", "Ions by the loss of X from PtX3, in the gas", "Ions by the loss of Br from PtBrₙ, in the gas"], "method": {"program": "PySCF 2.15.1, with density fitting. Our own code converges most of its orbitals, by direct minimisation, moves the atoms, and does some of its sums in a faster order.", "structures": "Relaxed in ωB97X-D3(BJ) and def2-TZVP (def2-SVP on C and H past 12 atoms), with core potentials beyond Kr, and with diffuse s and p functions for an anion. Differences of its forces gave the harmonic vibrations. Hirshfeld's charges and spins rest on spherical, spin-restricted Hartree–Fock atoms in their ground configurations, with fractional fillings.", "search": "A neutral's shapes, conformers and spins were searched with the learned potential OrbMol-v2, and then with DFT. Each ion was relaxed in its likely spins, first in def2-SVP, from the neutral's structure, from forms that the potential proposed and, with up to 8 atoms, from stretched and bent ones. It's the lowest form that any start reached, even if its bonds changed. Other isomers weren't searched for, and may lie lower.", "energies": "Differences of single points on those structures, with all electrons and scalar relativity (X2C), in x2c-TZVPPall with diffuse s, p and d functions (on H, x2c-TZVPall with a diffuse s). Each electronic state is the lowest found in ωB97X-D3(BJ), and the other methods start from it. Open shells are unrestricted, and so is a singlet where that was found to lower it. The main method is ωB97M-V, whose VV10 term is added after convergence, and B2GP-PLYP is a double hybrid. Each species has the spin that is lowest in ωB97M-V, unless all three other functionals put another lower. PBE0, and r²SCAN more so, tend to spread a hole or an extra electron too widely, which makes such ions too stable. An anion counts only if it holds its electron, in ωB97M-V and at its own structure, since the energy of one that doesn't depends on the basis.", "CCSD(T)": "On BHandHLYP's determinant of the same state, in x2c-QZVPPall with diffuse s to f functions (on H, x2c-TZVPPall with diffuse s and p). The empty orbitals are cut to the natural ones with fillings over about 10⁻⁴, and MP2 adds the rest. The valence is correlated, with the outer core of groups 1 to 12 and the filled d shell of groups 13 and 14. It isn't extrapolated to a complete basis.", "shared_terms": "Every method's value includes the same spin–orbit shift, from two-component X2C with Boettger's screening, in a split-valence basis, with 30% exact and 70% non-collinear Slater exchange, whose spin part is scaled where a transition metal's spin would otherwise change. In tests that scaling itself lowered a state by up to 0.14 eV (2% of an ionisation energy), and which states had it isn't recorded. The shift can also miss much of a degenerate level's lowering, which matters most in small radicals of heavy metals. Adiabatic values and thresholds are for 0 K, with the same unscaled zero-point energies. Vertical ones have none. An affinity is positive where the anion lies below the neutral.", "neutrals_whose_search_was_refined_in_PBE0-D3(BJ)_in_dft": ["PtBr3", "PtBr2"]}, "checks_against_measurements": ["On 24 measured vertical ionisation energies of transition metals' compounds (d⁰ and d¹⁰ halides and oxides, metallocenes and two carbonyls), ωB97M-V is off by a mean of 0.22 eV (2.3%), which passes the limit of 5% that was set beforehand, as do its trends. It had no case like this one, so this counts as unchecked.", "On 23 measured adiabatic ionisation energies of transition metals' compounds (small oxides, carbonyls, Cp compounds and three monofluorides), ωB97M-V is off by a mean of 0.22 eV (2.9%), which passes the limit of 5% that was set beforehand, as do its trends. It had no case like this one, so this counts as unchecked.", "On 36 measured adiabatic electron affinities of transition metals' compounds (mostly oxides and carbonyls, with only two halides), ωB97M-V is off by a mean of 0.20 eV (9.8%), which passes the limit of 12% that was set beforehand, as do its trends. It had no case like this one, so this counts as unchecked.", "On 14 measured vertical detachment energies (two thirds of them of metal halides' closed-shell anions), ωB97M-V is off by a mean of 0.13 eV (2.7%), but that is too few to judge. It gave no value for 1 more. Its mean signed error is -2.0%, and its largest is 0.22 eV. Its differences between related molecules are 17% off, and 5 of the 5 that are clearly not zero have the right sign. The other methods' mean errors are PBE0-D3(BJ) 11.1% on 14, r²SCAN-D4 15.0% on 14, B2GP-PLYP-D3(BJ) 5.4% on 14, CCSD(T) 1.2% on 14.", "On 16 measured thresholds of dissociative ionisation (of halomethanes, three hydrides and three carbonyls), ωB97M-V is off by a mean of 0.25 eV (2.1%), which passes the limit of 3% that was set beforehand, as do its trends. It had no case like this one, so this counts as unchecked.", "Vertical affinities and the other thresholds have no check of their own."], "check_of_the_search": "120 of these molecules, of up to 25 atoms, were drawn at random and calculated again from other starts, with twice the search. Of 63 main-group ones, 59 kept their ionisation energies and adiabatic affinity within 0.05 eV (about 0.5% of an ionisation energy), and in 1 a value changed by over 0.2 eV or only one search found the ion. Of 57 with a transition metal, 54 kept their ionisation energies and adiabatic affinity within 0.05 eV (about 0.5% of an ionisation energy), and in none a value changed by over 0.2 eV or only one search found the ion.", "check_in_a_second_code": "Psi4 1.11 repeated ωB97M-V's single points for 56 small molecules drawn at random, from its own first guess and with no search for the electronic state. Of 99 adiabatic ionisation energies and affinities, 88 agree within 0.02 eV (about 0.2% of an ionisation energy, or 1% of an affinity), and 9 differ by over 0.1 eV. In 8 of those Psi4's total energies are the higher, as they would be if it stopped in a higher state. The median difference is 0.3 meV. ", "doubts": ["Some of these results are doubtful; see the notes after them."], "ionisation": {"vertical_ionisation_energy": {"eV": {"ωB97M-V": 9.86, "PBE0-D3(BJ)": 9.51, "r²SCAN-D4": 9.26, "B2GP-PLYP-D3(BJ)": 9.8, "CCSD(T)": 9.67}, "agreement": "They agree on its sign, and span 0.60 eV (6% of ωB97M-V's).", "of_which_eV": {"spin–orbit": -0.11}}, "adiabatic_ionisation_energy": {"eV": {"ωB97M-V": 9.79, "PBE0-D3(BJ)": 9.65, "r²SCAN-D4": 9.52, "B2GP-PLYP-D3(BJ)": 9.5, "CCSD(T)": 9.65}, "agreement": "They agree on its sign, and span 0.29 eV (3% of ωB97M-V's).", "of_which_eV": {"zero-point": 0.0, "spin–orbit": 0.09}}, "the_ion's_relaxation_from_the_neutral's_structure_in_ωB97M-V_eV": -0.26, "the_orbital_that_is_emptied_in_ωB97M-V": {"percent_on": {"Br 4p": 69, "Pt 5d": 31}, "rms_radius_Å": 2.3, "without_that_electron_it_is_a": "triplet"}}, "attachment": {"vertical_electron_affinity": {"eV": {"ωB97M-V": 4.01, "PBE0-D3(BJ)": 3.76, "r²SCAN-D4": 3.55, "B2GP-PLYP-D3(BJ)": 3.84, "CCSD(T)": 3.97}, "agreement": "They agree on its sign, and span 0.46 eV (11% of ωB97M-V's).", "of_which_eV": {"spin–orbit": -0.18}}, "adiabatic_electron_affinity": {"eV": {"ωB97M-V": 4.17, "PBE0-D3(BJ)": 3.9, "r²SCAN-D4": 3.7, "B2GP-PLYP-D3(BJ)": 3.98, "CCSD(T)": 4.12}, "agreement": "They agree on its sign, and span 0.47 eV (11% of ωB97M-V's).", "of_which_eV": {"zero-point": 0.0, "spin–orbit": -0.17}}, "anion's_vertical_detachment_energy": {"eV": {"ωB97M-V": 4.25, "PBE0-D3(BJ)": 3.97, "r²SCAN-D4": 3.74, "B2GP-PLYP-D3(BJ)": 4.08, "CCSD(T)": 4.18}, "agreement": "They agree on its sign, and span 0.51 eV (12% of ωB97M-V's).", "of_which_eV": {"spin–orbit": -0.21}}, "the_ion's_relaxation_from_the_neutral's_structure_in_ωB97M-V_eV": -0.14, "the_extra_electron's_orbital_in_the_relaxed_anion_in_ωB97M-V": {"percent_on": {"Pt 5d": 57, "Br 4p": 43}, "rms_radius_Å": 2.0, "without_that_electron_it_is_a": "doublet"}}, "breaking": {"a_threshold_is": "The least energy that an electron has to bring, for two parts at rest in their lowest forms. An ion can appear later than that, since no barrier or rate of breaking is calculated, and attachment happens only at the molecule's resonances, which aren't calculated either. A negative threshold means that the step gives out energy. To break a bond into neutrals or an ion pair, an electron usually has to excite the molecule first, which can take several eV more than the energy given. Only the breaks that are listed were calculated, and another, such as one within a ligand or the loss of H2 or HX, may need less.", "breaks": [{"parts": [{"species": "PtBr2", "name": "platinum dibromide", "spins": {"PtBr2": "triplet", "PtBr2⁺": "doublet", "PtBr2⁻": "doublet"}, "in_ωB97M-V_eV": {"adiabatic ionisation energy": 10.1, "adiabatic electron affinity": 3.68}}, {"species": "Br", "name": "bromine atom", "spins": {"Br": "doublet", "Br⁺": "triplet", "Br⁻": "singlet"}, "in_ωB97M-V_eV": {"adiabatic ionisation energy": 11.71, "adiabatic electron affinity": 3.23}}], "thresholds": [{"bond dissociation energy at 0 K": "PtBr3 → PtBr2 + Br", "eV": {"ωB97M-V": 1.45, "PBE0-D3(BJ)": 1.63, "r²SCAN-D4": 1.7, "B2GP-PLYP-D3(BJ)": 1.72, "CCSD(T)": 1.52}, "agreement": "They agree on its sign, and span 0.27 eV (19% of ωB97M-V's).", "of_which_eV": {"zero-point": -0.02, "spin–orbit": -0.2}}, {"dissociative ionisation": "e⁻ + PtBr3 → PtBr2⁺ + Br + 2 e⁻", "eV": {"ωB97M-V": 11.55, "PBE0-D3(BJ)": 11.65, "r²SCAN-D4": 11.73, "B2GP-PLYP-D3(BJ)": 11.6, "CCSD(T)": 11.57}, "agreement": "They agree on its sign, and span 0.18 eV (2% of ωB97M-V's).", "of_which_eV": {"zero-point": -0.02, "spin–orbit": -0.19}, "dissociation_energy_of_PtBr3⁺_into_these_in_ωB97M-V_eV": 1.75}, {"dissociative ionisation": "e⁻ + PtBr3 → PtBr2 + Br⁺ + 2 e⁻", "eV": {"ωB97M-V": 13.16, "PBE0-D3(BJ)": 13.38, "r²SCAN-D4": 13.51, "B2GP-PLYP-D3(BJ)": 13.39, "CCSD(T)": 13.19}, "agreement": "They agree on its sign, and span 0.35 eV (3% of ωB97M-V's).", "of_which_eV": {"zero-point": -0.02, "spin–orbit": -0.25}, "dissociation_energy_of_PtBr3⁺_into_these_in_ωB97M-V_eV": 3.36}, {"dissociative attachment": "e⁻ + PtBr3 → PtBr2⁻ + Br", "eV": {"ωB97M-V": -2.23, "PBE0-D3(BJ)": -1.79, "r²SCAN-D4": -1.53, "B2GP-PLYP-D3(BJ)": -1.85, "CCSD(T)": -2.1}, "agreement": "They agree on its sign, and span 0.70 eV (31% of ωB97M-V's).", "of_which_eV": {"zero-point": -0.03, "spin–orbit": -0.25}, "dissociation_energy_of_PtBr3⁻_into_these_in_ωB97M-V_eV": 1.94}, {"dissociative attachment": "e⁻ + PtBr3 → PtBr2 + Br⁻", "eV": {"ωB97M-V": -1.78, "PBE0-D3(BJ)": -1.63, "r²SCAN-D4": -1.63, "B2GP-PLYP-D3(BJ)": -1.51, "CCSD(T)": -1.74}, "agreement": "They agree on its sign, and span 0.27 eV (15% of ωB97M-V's).", "of_which_eV": {"zero-point": -0.02, "spin–orbit": -0.04}, "dissociation_energy_of_PtBr3⁻_into_these_in_ωB97M-V_eV": 2.38}, {"ion pair": "e⁻ + PtBr3 → PtBr2⁺ + Br⁻ + e⁻", "eV": {"ωB97M-V": 8.32, "PBE0-D3(BJ)": 8.39, "r²SCAN-D4": 8.4, "B2GP-PLYP-D3(BJ)": 8.37, "CCSD(T)": 8.31}, "agreement": "They agree on its sign, and span 0.09 eV (1% of ωB97M-V's).", "of_which_eV": {"zero-point": -0.02, "spin–orbit": -0.04}}]}], "notes": ["In ωB97M-V the lowest dissociative ionisation here is e⁻ + PtBr3 → PtBr2⁺ + Br + 2 e⁻, at 11.55 eV. It's the lowest in the other methods too.", "In ωB97M-V the lowest dissociative attachment here is e⁻ + PtBr3 → PtBr2⁻ + Br, at -2.23 eV. Another is lower in r²SCAN-D4."]}, "structures": [{"species": "PtBr3", "spin": "doublet", "⟨S²⟩_in_ωB97M-V": 0.76, "in_ωB97X-D3(BJ)": {"parts": [{"part": "Pt", "count": 1, "Hirshfeld_charge_e": 0.35, "Hirshfeld_spin": 0.55}, {"part": "Br", "count": 1, "distances_Å": {"Pt–Br": 2.34}, "Hirshfeld_charge_e": -0.1, "Hirshfeld_spin": -0.02}, {"part": "Br", "count": 2, "distances_Å": {"Pt–Br": 2.32}, "Hirshfeld_charge_e": -0.12, "Hirshfeld_spin": 0.23}], "angles_degrees": {"Br–Pt–Br": [94, 171]}, "zero_point_energy_eV": 0.065, "harmonic_wavenumbers_cm⁻¹": "17 75 97 260 293 309", "atoms_Å": "Pt 0.000 0.000 0.000; Br -0.591 1.110 -1.974; Br -2.084 0.279 0.981; Br 2.211 -0.309 -0.633"}}, {"species": "PtBr3⁺", "spin": "singlet", "spins_relaxed": ["singlet", "triplet", "quintet"], "electronic_energies_of_other_low_spins_over_this_one_eV": {"triplet": {"ωB97M-V": 0.15, "PBE0-D3(BJ)": 0.17, "r²SCAN-D4": 0.3, "B2GP-PLYP-D3(BJ)": 0.42}}, "starts_relaxed": {"by the learned potential": 36, "by DFT": 19}, "in_ωB97X-D3(BJ)": {"parts": [{"part": "Pt", "count": 1, "Hirshfeld_charge_e": 0.57}, {"part": "Br", "count": 3, "distances_Å": {"Pt–Br": 2.274}, "Hirshfeld_charge_e": 0.14}], "angles_degrees": {"Br–Pt–Br": [107]}, "zero_point_energy_eV": 0.065, "harmonic_wavenumbers_cm⁻¹": "32 52 52 291 310 311", "atoms_Å": "Pt 0.000 0.000 0.000; Br -0.774 0.132 -2.135; Br -1.639 -0.971 1.243; Br 1.757 -1.444 -0.023"}}, {"species": "PtBr3⁻", "spin": "singlet", "spins_relaxed": ["singlet", "triplet"], "electronic_energies_of_other_low_spins_over_this_one_eV": {"triplet": {"ωB97M-V": 0.37, "PBE0-D3(BJ)": 0.3, "r²SCAN-D4": 0.25, "B2GP-PLYP-D3(BJ)": 0.46}}, "starts_relaxed": {"by the learned potential": 36, "by DFT": 12}, "in_ωB97X-D3(BJ)": {"parts": [{"part": "Pt", "count": 1, "Hirshfeld_charge_e": 0.11}, {"part": "Br", "count": 2, "distances_Å": {"Pt–Br": 2.405}, "Hirshfeld_charge_e": -0.41}, {"part": "Br", "count": 1, "distances_Å": {"Pt–Br": 2.343}, "Hirshfeld_charge_e": -0.28}], "angles_degrees": {"Br–Pt–Br": [96, 168]}, "zero_point_energy_eV": 0.061, "harmonic_wavenumbers_cm⁻¹": "63 83 83 221 254 278", "atoms_Å": "Pt 0.000 0.000 0.000; Br -0.378 -0.373 2.346; Br 0.761 0.037 -2.281; Br -1.756 1.524 -0.294"}}], "notes_on_the_results": {"doubts": ["The methods disagree on the spin of PtBr2⁺: the quartet is lower in PBE0-D3(BJ) and r²SCAN-D4, by up to 0.10 eV. The relaxed PtBr2⁺ is taken as the doublet in every method."]}, "run_times": ["ωB97X-D3(BJ) relaxations of a neutral species, with its vibrations, and its single points in four functionals and with spin–orbit coupling, and its ions at that structure, its Hartree–Fock orbitals and its dipole in small fields, in PySCF (4 atoms): 1,190 s on 8 vCPUs (AMD EPYC).", "CCSD(T) in a quadruple-zeta basis, in PySCF, 6 runs (4 atoms): 178 to 2,934 s each on 16 vCPUs (AMD EPYC).", "search over the ions' shapes, conformers and spins, with the learned potential OrbMol-v2, 2 runs (3 to 4 atoms): 24 to 33 s each on 4 vCPUs (AMD EPYC).", "ωB97X-D3(BJ) relaxations of a cation, with its vibrations, and its single points in four functionals and with spin–orbit coupling, in PySCF (4 atoms): 2,293 s on 8 vCPUs (AMD EPYC).", "ωB97X-D3(BJ) relaxations of an anion, with its vibrations, and its single points in four functionals and with spin–orbit coupling, in PySCF (4 atoms): 1,558 s on 8 vCPUs (AMD EPYC).", "ωB97X-D3(BJ) relaxations of a neutral species, with its vibrations, and its single points in four functionals and with spin–orbit coupling, and its ions at that structure, its Hartree–Fock orbitals and its dipole in small fields, in PySCF, 2 runs (1 to 3 atoms): 18 to 760 s each on 4 vCPUs (AMD EPYC).", "CCSD(T) in a quadruple-zeta basis, in PySCF, 6 runs (3 atoms): 317 to 694 s each on 8 vCPUs (AMD EPYC).", "ωB97X-D3(BJ) relaxations of a cation, with its vibrations, and its single points in four functionals and with spin–orbit coupling, in PySCF, 2 runs (1 to 3 atoms): 17 to 1,161 s each on 4 vCPUs (AMD EPYC).", "ωB97X-D3(BJ) relaxations of an anion, with its vibrations, and its single points in four functionals and with spin–orbit coupling, in PySCF, 2 runs (1 to 3 atoms): 22 to 1,094 s each on 4 vCPUs (AMD EPYC).", "CCSD(T) in a quadruple-zeta basis, in PySCF, 3 runs (1 atoms): 13 to 16 s each on 4 vCPUs (AMD EPYC)."]}